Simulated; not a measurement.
{"material": "Cu₃Au(111) on WSi₂(101) (molybdenum disilicide structure)", "family": "metal films on silicides and a germanide", "design": {"metal": "Cu3Au(111)", "substrate": "WSi2(101)"}, "interface": "Cu₃Au(111) on WSi₂(101) (molybdenum disilicide structure)", "metal_structure": "L1₂", "model": "A clean film on a clean face, at 0 K. It is strained to a common cell with at least six of its atoms to a layer, and never to a smaller one or a multiple of that, even where the two lattices match, so it usually meets the face at many different sites. The work of adhesion is the work to part them, or twice the metal's surface energy if that is less. The contact angle follows from it by the Young–Dupré equation.", "method": "r²SCAN+rVV10 with PAW at 450 eV, in the DFT code. The learned potential PET-MAD searched for the face's reconstruction and the film's placing, and DFT relaxed the lowest that it found, with the ceramic's lower half held and the film's outer layers rigid. There is no dipole correction. Each material's crystal and surface energy, and an insulator's band edges, were calculated once beforehand, and aren't among this design's timed runs.", "check_against_measurements": {"summary": "No measurement of wetting was found for these crystals, so the values are unchecked. On insulating oxides and halides, the same method's changes were 0.73 J/m² off, against 0.84 for predicting none.", "properties": {}}, "warnings": ["The film is perfectly ordered, and none of its elements is let gather at a face. Its contact angle is only formal."], "work_of_adhesion_J_per_m2": 2.92, "work_to_part_J_per_m2": 2.92, "work_to_part_before_sides_relax_J_per_m2": 3.33, "work_to_part_by_PET_MAD_J_per_m2": 2.49, "given_back_as_sides_relax_J_per_m2": {"film": 0.38, "ceramic": 0.04}, "contact_angle_degrees": 38, "metal_surface_energy_J_per_m2": 1.63, "ceramic_surface_energy_mean_of_both_faces_J_per_m2": 2.57, "first_layer_above_highest_ceramic_atom_angstrom": 1.77, "first_layer_to_nearest_ceramic_atom": {"Au–Si": {"least_angstrom": 2.34, "mean_angstrom": 2.51, "film_atoms": 5, "film_atoms_near_the_least": 4, "near_means_within_angstrom": 0.35}, "Au–W": {"least_angstrom": 2.89, "mean_angstrom": 3.11, "film_atoms": 5, "film_atoms_near_the_least": 4, "near_means_within_angstrom": 0.35}, "Cu–Si": {"least_angstrom": 2.28, "mean_angstrom": 2.39, "film_atoms": 15, "film_atoms_near_the_least": 15, "near_means_within_angstrom": 0.35}, "Cu–W": {"least_angstrom": 2.64, "mean_angstrom": 3.06, "film_atoms": 15, "film_atoms_near_the_least": 7, "near_means_within_angstrom": 0.35}}, "in_the_top_angstrom_of_a_cell_of_the_bare_face": "1 Si and 1 W", "area_angstrom2": 121.6, "film_principal_strains": [0.0565, -0.0376], "angle_as_laid_between_film_shortest_in_plane_bond_and_face_shortest_repeat_degrees": 27.7, "k_mesh": [3, 2, 1], "crystals": ["WSi₂ is indexed in I4/mmm, with a = 3.205 Å, c = 7.796 Å, as DFT relaxed it. It started from the Crystallography Open Database's entry 1532195, which PET-MAD relaxed first.", "Cu₃Au is indexed in Pm-3m, with a = 3.716 Å, as DFT relaxed it. It started from the Crystallography Open Database's entry 9013496, which PET-MAD relaxed first."], "structure_relaxed_by_PET_MAD": {"cell_angstrom": [[3.418, 8.988, 0.0], [-13.527, 0.0, 0.0], [0.0, 0.0, 26.998]], "elements": ["Si", "Si", "Si", "Si", "Si", "Si", "Si", "Si", "Si", "W", "W", "W", "W", "W", "W", "W", "W", "W", "Si", "Si", "Si", "Si", "Si", "Si", "Si", "Si", "Si", "Si", "Si", "Si", "Si", "Si", "Si", "Si", "Si", "Si", "W", "W", "W", "W", "W", "W", "W", "W", "W", "Si", "Si", "Si", "Si", "Si", "Si", "Si", "Si", "Si", "Si", "Si", "Si", "Si", "Si", "Si", "Si", "Si", "Si", "W", "W", "W", "W", "W", "W", "W", "W", "W", "Si", "Si", "Si", "Si", "Si", "Si", "Si", "Si", "Si", "Cu", "Cu", "Cu", "Cu", "Cu", "Cu", "Cu", "Cu", "Cu", "Cu", "Cu", "Cu", "Cu", "Cu", "Cu", "Au", "Au", "Au", "Au", "Au", "Cu", "Cu", "Cu", "Cu", "Cu", "Cu", "Cu", "Cu", "Cu", "Cu", "Cu", "Cu", "Cu", "Cu", "Cu", "Au", "Au", "Au", "Au", "Au", "Cu", "Cu", "Cu", "Cu", "Cu", "Cu", "Cu", "Cu", "Cu", "Cu", "Cu", "Cu", "Cu", "Cu", "Cu", "Au", "Au", "Au", "Au", "Au", "Cu", "Cu", "Cu", "Cu", "Cu", "Cu", "Cu", "Cu", "Cu", "Cu", "Cu", "Cu", "Cu", "Cu", "Cu", "Au", "Au", "Au", "Au", "Au"], "positions_angstrom": [[-3.265, 1.242, 5.5], [-7.774, 1.242, 5.5], [-12.283, 1.242, 5.5], [-2.126, 4.239, 5.5], [-6.635, 4.239, 5.5], [-11.144, 4.239, 5.5], [-0.986, 7.235, 5.5], [-5.495, 7.235, 5.5], [-10.004, 7.235, 5.5], [-1.046, 2.111, 6.45], [-5.554, 2.111, 6.45], [-10.063, 2.111, 6.45], [0.094, 5.107, 6.45], [-4.415, 5.107, 6.45], [-8.924, 5.107, 6.45], [1.233, 8.103, 6.45], [-3.276, 8.103, 6.45], [-7.785, 8.103, 6.45], [-3.332, 2.981, 7.328], [-7.841, 2.981, 7.328], [-12.35, 2.981, 7.328], [-2.193, 5.977, 7.328], [-6.702, 5.977, 7.328], [-11.21, 5.977, 7.328], [-1.053, 8.973, 7.328], [-5.562, 8.973, 7.328], [-10.071, 8.973, 7.328], [-2.213, 0.842, 8.339], [-6.722, 0.842, 8.339], [-11.231, 0.842, 8.339], [-1.074, 3.838, 8.339], [-5.583, 3.838, 8.339], [-10.092, 3.838, 8.339], [0.066, 6.834, 8.339], [-4.443, 6.834, 8.339], [-8.952, 6.834, 8.339], [0.049, 1.696, 9.342], [-4.46, 1.696, 9.342], [-8.969, 1.696, 9.342], [1.188, 4.692, 9.342], [-3.321, 4.692, 9.342], [-7.83, 4.692, 9.342], [2.328, 7.688, 9.342], [-2.181, 7.688, 9.342], [-6.69, 7.688, 9.342], [-2.207, 2.546, 10.33], [-6.717, 2.558, 10.344], [-11.228, 2.553, 10.348], [-1.066, 5.556, 10.338], [-5.582, 5.548, 10.336], [-10.092, 5.544, 10.326], [0.063, 8.551, 10.342], [-4.448, 8.561, 10.345], [-8.947, 8.547, 10.348], [-1.081, 0.39, 11.306], [-5.583, 0.43, 11.328], [-10.112, 0.404, 11.34], [0.065, 3.407, 11.348], [-4.434, 3.414, 11.326], [-8.945, 3.437, 11.334], [1.187, 6.419, 11.302], [-3.318, 6.389, 11.297], [-7.834, 6.376, 11.332], [-3.327, 1.273, 12.272], [-7.867, 1.311, 12.287], [-12.367, 1.253, 12.286], [-2.197, 4.262, 12.231], [-6.674, 4.264, 12.257], [-11.224, 4.302, 12.259], [-1.09, 7.276, 12.265], [-5.593, 7.257, 12.255], [-10.1, 7.232, 12.251], [-1.094, 2.075, 13.145], [-5.585, 2.165, 13.161], [-10.15, 2.17, 13.154], [0.034, 5.211, 13.171], [-4.428, 5.174, 13.195], [-9.027, 5.123, 13.247], [1.178, 8.122, 13.205], [-3.413, 8.13, 13.06], [-7.888, 8.073, 13.22], [1.362, 14.604, 14.526], [-12.263, 9.333, 15.195], [-6.549, 7.019, 14.823], [-3.314, 10.75, 15.115], [-7.858, 12.427, 14.901], [-4.369, 6.186, 15.29], [-0.913, 10.202, 14.933], [-10.066, 8.712, 14.443], [-5.561, 11.402, 15.147], [-10.077, 13.437, 15.329], [-1.564, 12.738, 14.996], [-0.117, 7.202, 14.968], [-5.468, 15.744, 15.121], [-5.038, 8.94, 14.69], [-9.958, 11.024, 15.121], [-2.49, 8.107, 15.222], [1.017, 12.03, 14.984], [-7.641, 9.744, 15.111], [-4.035, 13.526, 15.039], [-11.307, 6.036, 14.812], [-1.205, 8.688, 17.26], [-10.913, 12.182, 17.264], [-6.158, 10.317, 17.268], [-2.134, 13.974, 17.187], [-10.198, 6.752, 17.23], [-3.703, 9.453, 17.209], [0.273, 13.245, 17.113], [-8.474, 11.314, 17.175], [-7.817, 5.888, 17.242], [-12.462, 7.662, 17.151], [-3.33, 6.898, 17.363], [0.709, 10.533, 17.257], [-8.153, 8.46, 17.218], [-4.068, 12.132, 17.234], [-8.712, 14.06, 17.247], [-1.687, 11.316, 17.2], [-1.018, 5.944, 17.167], [-6.404, 13.062, 17.106], [-5.723, 7.698, 17.156], [-10.48, 9.452, 17.152], [-4.251, 8.065, 19.352], [-0.179, 11.66, 19.352], [-8.978, 9.862, 19.352], [-4.906, 13.458, 19.352], [-13.051, 6.267, 19.352], [-1.888, 7.166, 19.352], [-11.342, 10.761, 19.352], [-6.615, 8.964, 19.352], [-2.542, 12.559, 19.352], [-7.269, 14.356, 19.352], [-2.215, 9.862, 19.352], [1.858, 13.458, 19.352], [-6.942, 11.66, 19.352], [-6.288, 6.267, 19.352], [-11.014, 8.065, 19.352], [-0.506, 14.356, 19.352], [0.149, 8.964, 19.352], [-8.651, 7.166, 19.352], [-4.578, 10.761, 19.352], [-9.305, 12.559, 19.352], [0.961, 14.656, 21.498], [-11.911, 9.263, 21.498], [-7.184, 7.465, 21.498], [-3.112, 11.061, 21.498], [-7.839, 12.858, 21.498], [-4.821, 6.567, 21.498], [-0.748, 10.162, 21.498], [-9.548, 8.364, 21.498], [-5.475, 11.96, 21.498], [-10.202, 13.757, 21.498], [-1.076, 12.858, 21.498], [-0.421, 7.465, 21.498], [-5.802, 14.656, 21.498], [-5.148, 9.263, 21.498], [-9.875, 11.061, 21.498], [-2.785, 8.364, 21.498], [1.288, 11.96, 21.498], [-7.512, 10.162, 21.498], [-3.439, 13.757, 21.498], [-11.584, 6.567, 21.498]]}, "structure_relaxed_by_DFT": {"cell_angstrom": [[3.418, 8.988, 0.0], [-13.527, 0.0, 0.0], [0.0, 0.0, 26.998]], "elements": ["Si", "Si", "Si", "Si", "Si", "Si", "Si", "Si", "Si", "W", "W", "W", "W", "W", "W", "W", "W", "W", "Si", "Si", "Si", "Si", "Si", "Si", "Si", "Si", "Si", "Si", "Si", "Si", "Si", "Si", "Si", "Si", "Si", "Si", "W", "W", "W", "W", "W", "W", "W", "W", "W", "Si", "Si", "Si", "Si", "Si", "Si", "Si", "Si", "Si", "Si", "Si", "Si", "Si", "Si", "Si", "Si", "Si", "Si", "W", "W", "W", "W", "W", "W", "W", "W", "W", "Si", "Si", "Si", "Si", "Si", "Si", "Si", "Si", "Si", "Cu", "Cu", "Cu", "Cu", "Cu", "Cu", "Cu", "Cu", "Cu", "Cu", "Cu", "Cu", "Cu", "Cu", "Cu", "Au", "Au", "Au", "Au", "Au", "Cu", "Cu", "Cu", "Cu", "Cu", "Cu", "Cu", "Cu", "Cu", "Cu", "Cu", "Cu", "Cu", "Cu", "Cu", "Au", "Au", "Au", "Au", "Au", "Cu", "Cu", "Cu", "Cu", "Cu", "Cu", "Cu", "Cu", "Cu", "Cu", "Cu", "Cu", "Cu", "Cu", "Cu", "Au", "Au", "Au", "Au", "Au", "Cu", "Cu", "Cu", "Cu", "Cu", "Cu", "Cu", "Cu", "Cu", "Cu", "Cu", "Cu", "Cu", "Cu", "Cu", "Au", "Au", "Au", "Au", "Au"], "positions_angstrom": [[-3.265, 1.242, 5.5], [-7.774, 1.242, 5.5], [-12.283, 1.242, 5.5], [-2.126, 4.239, 5.5], [-6.635, 4.239, 5.5], [-11.144, 4.239, 5.5], [-0.986, 7.235, 5.5], [-5.495, 7.235, 5.5], [-10.004, 7.235, 5.5], [-1.046, 2.111, 6.45], [-5.554, 2.111, 6.45], [-10.063, 2.111, 6.45], [0.094, 5.107, 6.45], [-4.415, 5.107, 6.45], [-8.924, 5.107, 6.45], [1.233, 8.103, 6.45], [-3.276, 8.103, 6.45], [-7.785, 8.103, 6.45], [-3.332, 2.981, 7.328], [-7.841, 2.981, 7.328], [-12.35, 2.981, 7.328], [-2.193, 5.977, 7.328], [-6.702, 5.977, 7.328], [-11.21, 5.977, 7.328], [-1.053, 8.973, 7.328], [-5.562, 8.973, 7.328], [-10.071, 8.973, 7.328], [-2.213, 0.842, 8.339], [-6.722, 0.842, 8.339], [-11.231, 0.842, 8.339], [-1.074, 3.838, 8.339], [-5.583, 3.838, 8.339], [-10.092, 3.838, 8.339], [0.066, 6.834, 8.339], [-4.443, 6.834, 8.339], [-8.952, 6.834, 8.339], [0.049, 1.696, 9.342], [-4.46, 1.696, 9.342], [-8.969, 1.696, 9.342], [1.188, 4.692, 9.342], [-3.321, 4.692, 9.342], [-7.83, 4.692, 9.342], [2.328, 7.688, 9.342], [-2.181, 7.688, 9.342], [-6.69, 7.688, 9.342], [-2.204, 2.546, 10.32], [-6.71, 2.56, 10.333], [-11.229, 2.548, 10.345], [-1.068, 5.553, 10.329], [-5.576, 5.543, 10.332], [-10.089, 5.54, 10.319], [0.07, 8.548, 10.33], [-4.447, 8.557, 10.335], [-8.942, 8.549, 10.347], [-1.085, 0.39, 11.313], [-5.588, 0.435, 11.325], [-10.115, 0.407, 11.355], [0.058, 3.412, 11.353], [-4.444, 3.414, 11.331], [-8.956, 3.425, 11.325], [1.176, 6.42, 11.307], [-3.33, 6.39, 11.306], [-7.836, 6.384, 11.329], [-3.348, 1.278, 12.251], [-7.887, 1.312, 12.261], [-12.385, 1.264, 12.282], [-2.222, 4.268, 12.213], [-6.708, 4.271, 12.244], [-11.246, 4.309, 12.255], [-1.116, 7.285, 12.236], [-5.615, 7.262, 12.24], [-10.124, 7.232, 12.24], [-1.116, 2.1, 13.122], [-5.612, 2.151, 13.147], [-10.164, 2.19, 13.161], [-0.012, 5.218, 13.153], [-4.464, 5.175, 13.187], [-9.028, 5.121, 13.197], [1.152, 8.131, 13.187], [-3.435, 8.155, 13.04], [-7.909, 8.07, 13.214], [1.323, 14.598, 14.53], [-12.275, 9.326, 15.188], [-6.59, 6.98, 14.805], [-3.339, 10.755, 15.106], [-7.853, 12.472, 14.915], [-4.408, 6.149, 15.294], [-0.936, 10.167, 14.927], [-10.087, 8.676, 14.454], [-5.597, 11.364, 15.169], [-10.091, 13.444, 15.298], [-1.57, 12.709, 14.985], [-0.212, 7.27, 14.957], [-5.517, 15.666, 15.078], [-5.087, 8.933, 14.688], [-9.992, 11.018, 15.092], [-2.597, 8.099, 15.222], [1.007, 12.028, 14.973], [-7.696, 9.753, 15.078], [-4.062, 13.476, 15.017], [-11.406, 6.104, 14.833], [-1.207, 8.688, 17.2], [-10.913, 12.179, 17.226], [-6.193, 10.305, 17.248], [-2.15, 13.958, 17.169], [-10.196, 6.76, 17.201], [-3.731, 9.464, 17.181], [0.271, 13.246, 17.089], [-8.487, 11.33, 17.138], [-7.813, 5.891, 17.197], [-12.464, 7.651, 17.12], [-3.341, 6.888, 17.342], [0.706, 10.53, 17.219], [-8.15, 8.466, 17.179], [-4.067, 12.139, 17.213], [-8.722, 14.058, 17.216], [-1.687, 11.31, 17.17], [-1.029, 5.949, 17.132], [-6.405, 13.076, 17.069], [-5.729, 7.687, 17.106], [-10.477, 9.452, 17.126], [-4.25, 8.067, 19.3], [-0.177, 11.662, 19.3], [-8.976, 9.865, 19.3], [-4.904, 13.46, 19.3], [-13.049, 6.269, 19.3], [-1.886, 7.168, 19.3], [-11.34, 10.764, 19.3], [-6.613, 8.966, 19.3], [-2.54, 12.561, 19.3], [-7.267, 14.359, 19.3], [-2.213, 9.865, 19.3], [1.859, 13.46, 19.3], [-6.94, 11.662, 19.3], [-6.286, 6.27, 19.3], [-11.013, 8.067, 19.3], [-0.504, 14.359, 19.3], [0.15, 8.966, 19.3], [-8.649, 7.168, 19.3], [-4.577, 10.764, 19.3], [-9.304, 12.561, 19.3], [0.962, 14.658, 21.445], [-11.91, 9.266, 21.445], [-7.183, 7.468, 21.445], [-3.11, 11.063, 21.445], [-7.837, 12.861, 21.445], [-4.819, 6.569, 21.445], [-0.747, 10.164, 21.445], [-9.546, 8.367, 21.445], [-5.474, 11.962, 21.445], [-10.201, 13.76, 21.445], [-1.074, 12.861, 21.445], [-0.419, 7.468, 21.445], [-5.801, 14.658, 21.445], [-5.146, 9.266, 21.445], [-9.873, 11.063, 21.445], [-2.783, 8.367, 21.445], [1.29, 11.962, 21.445], [-7.51, 10.164, 21.445], [-3.437, 13.76, 21.445], [-11.582, 6.569, 21.445]]}, "run_times": ["search of a film's placings with PET-MAD (161 atoms): 213 s on 16 vCPUs (AMD EPYC).", "r²SCAN+rVV10 relaxation of a slab, 5 runs (80 to 161 atoms): 60 to 1,042 s each on 16 vCPUs (AMD EPYC, Intel Xeon)."]}